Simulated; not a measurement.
{"formula": "LaCoRuO6", "space_group": "P312", "property": "electric field gradients and quadrupole couplings", "method": {"name": "r²SCAN+U (U = 2.3 eV on Co)", "program": "dft", "known_error": "In our tests on 74 crystals, none a known magnet or with a U, 83 quadrupole couplings lay typically 10% from the measured ones, but small ones can be far off, and in four salts with nearly degenerate d orbitals Fe's Mössbauer splittings were mostly 1.6 to 3 times too large."}, "notes": ["The gradients are for atoms at rest. Vzz is the tensor's principal value of largest size. A coupling is the size of eQVzz/h, for the isotope's tabulated quadrupole moment Q (Stone, IAEA, INDC(NDS)-0833, 2021).", "The gradients are those of the magnetic state, whose order, uneven filling of the orbitals or slight distortion can give a site a gradient or an asymmetry that the structure's symmetry forbids. Where it makes a site's atoms differ, the largest is given. An NQR line leaves out the hyperfine field of that order, which would split it.", "The remaining notes are on the crystal's structure and ground state.", "r²SCAN+U can choose the wrong magnetic order, or give one to a crystal that really has none."], "caution": "Some of these results are doubtful; see the notes after them.", "values": {"sites": {"La": {"Vzz_1e21_V_per_m2": -5.65, "asymmetry": 0.0, "isotope": "139La", "quadrupole_coupling_size_MHz": 28.1, "highest_NQR_line_MHz": 6.03}, "Co": {"Vzz_1e21_V_per_m2": 0.1, "asymmetry": 0.0, "Vzz_axis": "along c", "isotope": "59Co", "quadrupole_coupling_size_MHz": 1.03, "highest_NQR_line_MHz": 0.221}, "Ru": {"Vzz_1e21_V_per_m2": -1.34, "asymmetry": 0.0, "isotope": "101Ru", "quadrupole_coupling_size_MHz": 14.9, "highest_NQR_line_MHz": 4.46}, "O": {"Vzz_1e21_V_per_m2": -4.44, "asymmetry": 0.53, "isotope": "17O", "quadrupole_coupling_size_MHz": 2.75, "highest_NQR_line_MHz": 0.786}}}, "structure": {"cell": {"a": 5.029, "c": 5.155}, "sites": [["La", "1a", 0, 0, 0], ["Co", "1d", "1/3", "2/3", 0.5], ["Ru", "1f", "2/3", "1/3", 0.5], ["O", "6l", 0.0047, 0.3802, 0.7054]], "relaxed_in": "r²SCAN+U (U = 2.3 eV on Co)", "starting_structure": "a calculated one from the Alexandria database"}, "ground_state": {"method": "r²SCAN+U", "program": "dft", "energy_above_hull_meV_per_atom": 39, "magnetic_order": "ferromagnetic"}, "notes_on_the_results": {"notes": ["By Löwdin's projections, Co's d orbitals hold 7.23 electrons, and dxy + dx²−y² − (dxz + dyz)/2 − dz² is +0.03, with z along the axis of Vzz. These counts move charge from anions to cations, so they compare only between sites with like neighbours, and to about 0.03 electron. A positive imbalance makes Vzz more positive, but uneven p orbitals, which aren't counted, often outweigh it.", "At La, Ru and O, a coarser mesh of k-points may change the gradient by up to a quarter, or by 0.04 × 10²¹ V/m² where it is small.", "The remaining notes are on the crystal's structure and ground state.", "The Ru ions lie on a symmetry axis and, by a rough count from the net moment, may have their d level partly filled. Uniform strains that split it led to no clearly lower state, but no run started from a Jahn–Teller distortion that alternates from ion to ion. So r²SCAN+U could have missed a gap that needs such a distortion, or an order of the orbitals or charges.", "The crystal comes out as a metal with its U, which suits insulators: a U favours moments, and an order of charges or orbitals that would open a gap can be missed.", "The ground state leaves out spin–orbit coupling, which is strong on Ru, and can change or remove the moments, and with them the order and any gap."]}, "run_times": {"this_property": ["r²SCAN+U single point with electric field gradients, 2 runs (9 atoms, spin-polarised): 48 s (13×13×13 k-mesh) and 80 s (16×16×16 k-mesh) on 16 vCPUs (AMD EPYC).", "r²SCAN+U single point (9 atoms, 10×10×10 k-mesh, spin-polarised): 34 s on 16 vCPUs (AMD EPYC).", "Together these used 43 vCPU-minutes."]}}